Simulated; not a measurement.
{"formula": "NaO2", "space_group": "Pbca", "property": "Bader charges", "method": {"name": "r²SCAN, with Bader's analysis of the density", "program": "our DFT code", "known_error": "In our tests on over 100 crystals, our DFT code's and VASP's mean charges of an element differed by 0.01 e in the median, and by about 0.3 e at most, in perchlorates, where our DFT code's match a calculation with all the electrons."}, "notes": ["A Bader charge is not an oxidation state: in a salt it's usually smaller, and in an alloy it also counts how the atoms share the space.", "Our own script averages the atoms' charges, and gives any maximum of the density on a bond between two like atoms of a non-metal or metalloid to those atoms.", "The remaining notes are on the crystal's structure and ground state.", "The crystal's structure is within 0.1 Å of space group Cmce.", "Where the moments lie on non-metals, the gap in r²SCAN can be far narrower than a hybrid functional's.", "r²SCAN can choose the wrong magnetic order, or give one to a crystal that really has none."], "caution": "The crystal's structure or ground state is in some doubt; see the notes after the results.", "values": {"mean_charges_e": {"Na": 0.89, "O": -0.45}, "mean_basin_volumes_Å3": {"Na": 8.1, "O": 15.0}}, "structure": {"cell": {"a": 4.826, "b": 5.623, "c": 5.623}, "sites": [["Na", "4a", 0, 0, 0], ["O", "8c", 0.0039, 0.0858, 0.4177]], "relaxed_in": "r²SCAN", "starting_structure": "a calculated one from the Materials Project"}, "ground_state": {"method": "r²SCAN", "program": "our DFT code", "energy_above_hull_meV_per_atom": 0, "magnetic_order": "ferromagnetic", "kind_of_order_is_decided_in_this_method": false}, "notes_on_the_results": {"notes": ["The remaining notes are on the crystal's structure and ground state.", "The crystal's relaxation moved far from the starting structure.", "The crystal's relaxation began in space group Pa-3 with 12 atoms in the primitive cell, and didn't keep that symmetry.", "The magnetic order is undecided, since an order that lay near or below parallel spins in rougher runs has no final run on this structure.", "The gap depends on the magnetic order: on the k-points of the final runs in r²SCAN, an order with opposed spins at +3.5 meV per O has a gap about 0.4 eV wider than the given order's."]}, "run_times": {"this_property": ["Our DFT code, r²SCAN single point with Bader charges (12 atoms, 250 k-points, spin-polarised): 6.1 min on 4 vCPUs (AMD EPYC)."]}}